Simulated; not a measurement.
{"material": "amorphous Si₆₂N₃₂H₆ at 2.383 g/cm³", "nominal_atomic_percent": {"H": 6.0, "N": 32.0, "Si": 62.0}, "how_its_cells_were_made": "Learned potentials (NEPs) cooled 6 melts of about 105 atoms (starting temperature 3400 to 3700 K) at 7.4 to 33 K/ps, at the stated density. Of several coolings of each, the amorphous one of lowest energy was annealed by the learned potential PET-MAD. The amorphous ones were 6 from NEP89. VASP, in r²SCAN+rVV10 without spin, then relaxed each glass's atoms at 0 K. Springs hindered gas molecules from forming while it was hot. The density is an input. So fast a quench leaves far more dangling bonds than a real film has, and the composition may really crystallise or unmix.", "cells": 6, "density": {"method": "It's an input.", "g_per_cm3": 2.38}, "pressure": {"method": "The static pressure at that density, in r²SCAN+rVV10 by our DFT code.", "known_error": "It was within 1.5 GPa of VASP's in 19 films. It depends on the quench, and isn't a prediction of a deposited film's stress.", "gpa": -3.2}, "thermal_conductivity": {"method": "Calculated by the harmonic theory of Allen and Feldman, in r²SCAN+rVV10 without spin, by our plane-wave PAW DFT code. That relaxed each cell's atoms again at its volume, to 0.003 eV/Å, and found its force constants by perturbation theory, at 500 eV and the k-point (¼, ¼, ¼). They were interpolated to 4×4×4 wavevectors, with the long-ranged forces of the Born charges. Those forces are left out in cells 2, 3 and 5, where the filled and empty levels at that k-point, which may be a defect's, lie within 0.5 eV, and the levels there are smeared by 0.05 eV. A mode's diffusivity sums its couplings to the others by the heat flux, and we gave that sum's delta function a Gaussian's standard deviation of 1.3 to 1.4 meV, which is four spacings of the lower half of the modes. The modes have Bose–Einstein statistics, and the structure is frozen at every temperature. Anharmonicity, the long free paths of sound waves, any electrons' heat and a film's interfaces are left out.", "known_error": "It failed its check, and can read far too low. For 17 films of silicon nitride, silicon and carbon at room temperature, it gave a median 0.7 of the measured value, and 0.4 to 1.0 for eight in ten. It told them apart no better than one constant does. Hydrogenated silicon came out at a third of the measured value, and a bulk diamond-like carbon at under a tenth. Three carbon films read 0.8 to 1.5 at room temperature, and 0.4 to 0.9 at 100 K.", "numerical_tests": "In tests on ten networks' cells, more k-points moved the value at 300 K by 1% or less, and the Born charges' forces by up to 3%. Twice the atoms raised silicon's by 11%. VASP's force constants, with our own sum, agreed within about 1% in one cell.", "cautions": ["Some of these results are doubtful; see the notes after them."], "at_300_k_w_per_m_k": 0.805, "its_standard_error_over_the_cells": 0.009, "by_cell_at_300_k_w_per_m_k": {"1": 0.834, "2": 0.795, "3": 0.784, "4": 0.817, "5": 0.778, "6": 0.821}, "thermal_diffusivity_at_300_k_mm2_per_s": 0.457, "by_temperature_w_per_m_k": {"100 K": 0.401, "150 K": 0.573, "200 K": 0.683, "250 K": 0.756, "300 K": 0.805, "400 K": 0.864, "500 K": 0.897, "600 K": 0.917}, "notes_on_the_results": {"cautions": ["In every cell, halving or doubling the Gaussian changes the value at 100 K by 13 to 18%."]}}, "minimum_thermal_conductivity": {"method": "Cahill and Pohl's formula, for comparison, with the speeds of sound from Voigt's averages of VASP's r²SCAN+rVV10 elastic constants. For those a learned potential proposed how the ions follow a strain.", "known_error": "For 17 films, the value at 300 K was a median 0.75 of the measured one, and 0.55 to 1.5 for eight in ten. It told them apart no better than one constant does.", "longitudinal_and_transverse_speeds_km_per_s": [8.17, 4.88], "at_300_k_w_per_m_k": 1.3, "at_high_temperature_w_per_m_k": 1.6}, "thermodynamics": {"method": "Our harmonic sums over the same r²SCAN+rVV10 modes of our DFT code, at constant volume.", "known_error": "They weren't checked against measurements. They leave out anharmonicity, expansion, the glass transition and the configurational entropy.", "heat_capacity_j_per_g_k": {"100 K": 0.235, "150 K": 0.403, "200 K": 0.542, "250 K": 0.652, "300 K": 0.738, "400 K": 0.859, "500 K": 0.934, "600 K": 0.983}, "vibrational_entropy_at_300_k_j_per_k_and_mole_of_atoms": 14.1, "zero_point_energy_mev_per_atom": 95.0}, "vibrations": {"method": "Our sums over the same harmonic r²SCAN+rVV10 modes and Allen–Feldman diffusivities of our DFT code, with the cells pooled. A participation ratio is 1 where all atoms share a mode's energy equally.", "known_error": "They weren't checked against measurements. In four cells of various glasses, VASP's wavenumbers agreed within about 5 cm⁻¹ (root mean square). So small a cell describes the lowest band poorly, and overstates a localised mode's participation ratio.", "columns": ["per cent of the modes", "their mean diffusivity in mm²/s", "per cent of the conductivity at 300 K", "their mean participation ratio at Γ", "per cent of the infrared intensity at Γ, by the Born charges of cells 1, 4 and 6"], "by_wavenumber_per_cm": {"0 to 200": [16.0, 0.844, 44.0, 0.38, 1.0], "200 to 400": [30.5, 0.489, 42.4, 0.45, 4.2], "400 to 600": [23.1, 0.211, 10.9, 0.31, 9.6], "600 to 800": [11.3, 0.08, 1.3, 0.13, 27.6], "800 to 1000": [14.8, 0.101, 1.3, 0.14, 47.6], "1000 to 1200": [2.3, 0.034, 0.0, 0.05, 3.7], "1200 to 1400": [0.1, 0.107, 0.0, 0.01, 2.1], "1400 to 1600": [0.1, 0.008, 0.0, 0.02, 1.1], "1800 to 2000": [0.1, 0.0, 0.0, 0.01, 0.0], "2000 to 2200": [1.0, 0.0, 0.0, 0.01, 2.0], "2200 to 2400": [0.4, 0.0, 0.0, 0.01, 0.3], "3000 to 3200": [0.1, 0.001, 0.0, 0.01, 0.7], "3200 to 3400": [0.1, 0.0, 0.0, 0.01, 0.0], "3400 to 3600": [0.2, 0.0, 0.0, 0.01, 0.0], "3600 to 3800": [0.1, 0.0, 0.0, 0.02, 0.0]}}, "dielectric_response": {"method": "Perturbation theory in r²SCAN+rVV10 by our DFT code, on a shifted 2×2×2 mesh, with the ions' part from the harmonic modes at Γ. One soft mode can dominate that part in a cell, so these are medians over cells 1, 4 and 6.", "known_error": "These weren't checked against measurements, and defect levels in a quenched cell's gap can inflate them. In 16 cells the electronic constant was a median 7% above that of a method in VASP, and the static one 11%.", "electronic_dielectric_constant": 9.49, "static_dielectric_constant": 13.2, "mean_born_charges_e": {"H": -0.71, "N": -3.05, "Si": 1.66}}, "run_times": ["r²SCAN+rVV10 relaxation, perturbation theory with a field and Allen–Feldman sums in our DFT code, 3 runs (105 atoms): 563 to 955 s each on 16 vCPUs (AMD EPYC).", "r²SCAN+rVV10 relaxation, perturbation theory and Allen–Feldman sums in our DFT code, 3 runs (105 to 106 atoms): 672 to 689 s each on 16 vCPUs (AMD EPYC)."]}